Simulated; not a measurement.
{"formula": "Cs2RaP2O6", "space_group": "R-3m", "property": "relaxed structure and formation energy", "method": {"name": "r²SCAN", "program": "dft", "known_error": "On oxides and halides in our tests, it missed measured formation enthalpies by 0.07 eV per atom and volumes by 1% on average."}, "notes": ["A learned potential took the relaxation's first steps, and DFT finished it. No distortion of lower symmetry was looked for, except any that an order of spins or orbitals brings, so the crystal may be unstable against one.", "The values with spin–orbit coupling rest on a further run, with no atom moved. All the others leave it out.", "The hull is built from a list of measured and predicted phases of these elements, in the same method. Most of those were relaxed by a learned potential and then loosely by DFT, which in a few left the potential's cell as it was.", "The formation energy is relative to bcc Cs, bcc Ra, black P (measured enthalpies usually start from red P or else from white P, which lies higher) and O₂ molecules.", "Our list of phases has no other structure of this formula, so none was compared.", "Nearly all the compounds of Ra from which the hull is built are copies of like elements' compounds, so a missing competing phase is likelier than usual.", "Radium has no stable isotope, so this crystal is radioactive.", "The gap in r²SCAN is typically 20 to 30% too narrow, by our tests."], "structure": {"cell": {"a": 6.361, "c": 18.863}, "sites": [["Cs", "6c", 0, 0, 0.2255], ["Ra", "3a", 0, 0, 0], ["P", "6c", 0, 0, 0.4419], ["O", "18h", 0.1337, 0.8663, 0.5813]], "relaxed_in": "r²SCAN", "before_relaxation": {"source": "a guess, made by putting other elements into another crystal's structure, with its cell estimated from like compounds, by learned potentials and a fit to DFT's volumes", "space_group": "R-3m", "cell": {"a": 6.371, "c": 18.65}, "sites": [["Cs", "6c", 0, 0, 0.2248], ["Ra", "3a", 0, 0, 0], ["P", "6c", 0, 0, 0.4411], ["O", "18h", 0.1335, 0.8665, 0.5825]]}}, "values": {"formation_energy_eV_per_atom": -2.576, "energy_above_hull_meV_per_atom": 12, "cohesive_energy_eV_per_atom": 5.0, "band_gap_eV": 5.0, "gap_is_direct": false, "least_direct_gap_eV": 5.47, "density_g_per_cm3": 4.9, "volume_Å3_per_atom": 20.03, "magnetic_order": "none", "formation_energy_with_spin_orbit_eV_per_atom": -2.575, "band_gap_with_spin_orbit_eV": 5.0, "least_direct_gap_with_spin_orbit_eV": 5.47, "dimensions_of_bonding": 3, "is_polar": false, "nearest_neighbours_Å": {"P–O": 1.54, "Ra–O": 2.73, "Cs–O": 3.23}, "neighbours": {"Cs": "12 O (6 at 3.23, 3 at 3.44 and 3 at 3.93 Å) [distorted CsO₁₂ cuboctahedron]", "Ra": "6 O at 2.73 Å [RaO₆ octahedron]", "P": "3 O at 1.54 Å and 1 P at 2.19 Å", "O": "1 P at 1.54 Å, 1 Ra at 2.73 Å and 4 Cs (2 at 3.23, 1 at 3.44 and 1 at 3.93 Å)"}, "shortest_distances_of_other_pairs_Å": {"Cs–P": 3.67}, "lowest_mixture_of_other_formulas": [{"formula": "Cs4P2O7", "space_group": "P6_3/mmc", "share_of_atoms": 0.467, "formation_energy_eV_per_atom": -2.413, "structure_is_by_analogy": true}, {"formula": "Ra3(PO4)2", "space_group": "R-3m", "share_of_atoms": 0.342, "formation_energy_eV_per_atom": -3.074, "structure_is_by_analogy": true}, {"formula": "Cs2RaP2O7", "space_group": "P2_1/c", "share_of_atoms": 0.143, "formation_energy_eV_per_atom": -2.676, "structure_is_by_analogy": true}, {"formula": "Cs3P7", "space_group": "P4_1", "share_of_atoms": 0.048, "formation_energy_eV_per_atom": -0.558, "structure_is_from": "the Materials Project"}], "energy_above_that_mixture_meV_per_atom": 12}, "notes_on_the_results": {"notes": ["Through its 6 O, Ra shares corners with 6 P. Through its 3 O, P shares corners with 3 Ra. That count leaves out Cs.", "The relaxed crystal is itself among the listed phases, one built by analogy with a form of Cs₂BaP₂O₆.", "No moments survive from a start with parallel spins.", "The band gap is indirect, from the zone-boundary point k = (0.5, 0, 0.5) to Γ. The least direct gap lies at Γ. Here k is in the reciprocal axes of the conventional cell."]}, "run_times": {"relaxation_and_ground_state": ["The learned potential PET-MAD, first guess at the structure, which DFT may not use (11 atoms): 14 s on 4 vCPUs (AMD EPYC).", "r²SCAN single point, 3 runs (11 atoms): from 9 s (3×3×3 k-mesh) to 28 s (50 k-points, spin-polarised) on 4 vCPUs (Intel Xeon), summing to 56 s.", "r²SCAN relaxation (11 atoms, 50 k-points, 8 steps): 65 s on 4 vCPUs (Intel Xeon).", "r²SCAN single point with band energies, 2 runs (11 atoms, 50 k-points): 11 s (bands at 19 k-points) and 16 s (bands at 48 k-points) on 4 vCPUs (Intel Xeon).", "r²SCAN+SOC single point with band energies (11 atoms, 3×3×3 k-mesh, bands at 9 k-points): 51 s on 4 vCPUs (Intel Xeon).", "Together these used 14 vCPU-minutes."]}}